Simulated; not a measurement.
{"formula": "LuBiSe3", "space_group": "R3m", "property": "refractive index and optical absorption", "method": {"name": "r²SCAN+rVV10 by independent particles, moved to HSE06's gap, without excitons, local fields, phonons or spin–orbit coupling", "program": "dft", "known_error": "In our test on PbTe, whose gap spin–orbit coupling nearly closes, this method falsely made it a solar cell of 28% efficiency."}, "notes": ["Local fields would lower the index and the absorption most for light polarised perpendicular to its layers. In our tests on four layered semiconductors, that index less the one within the layers was 0.2 to 0.6 too high, so a large birefringence may be half the real one, and a small one many times too small or of the wrong sign. If p, d or f levels of Bi form a band edge, spin–orbit coupling mixes them, which can brighten a weak or forbidden transition, though not one that parity forbids, and can shrink the spread between polarisations.", "The onsets share the error of HSE06's gap. In our tests on 56 compounds of Tl, Pb or Bi, HSE06 without spin–orbit coupling missed the measured gap by 0.5 eV on average, and was usually too wide.", "Coordinates of k are in the reciprocal axes of the conventional cell.", "The remaining notes are on the crystal's structure and ground state.", "The ground state's two gaps alone don't show whether spin–orbit coupling has inverted the bands.", "Without spin–orbit coupling, the gap in r²SCAN+rVV10 of a compound of Pb, Bi or Po can be far wider than the real one, as it is in PbTe and Bi₂Te₃.", "With spin–orbit coupling a gap in r²SCAN+rVV10 is usually too narrow, unless the bands are inverted, so it needn't be nearer the real one than the gap without."], "caution": "Some of these results are doubtful; see the notes after them.", "values": {"refractive_index_at_long_wavelengths": 3.22, "electronic_permittivity": 10.4, "refractive_index_at_589_nm": 3.97, "refractive_index_at_589_nm_by_polarisation": {"across c": 4.11, "along c": 3.67}, "birefringence_at_long_wavelengths": 0.141, "birefringence_at_589_nm": 0.443, "abbe_number": null, "onset_of_direct_absorption_at_1_per_μm_eV": 1.7, "onset_above_band_gap_eV": 0.15, "onset_of_direct_absorption_at_10_per_μm_eV": 2.3, "direct_absorption_at_589_nm_per_μm": 5.5, "efficiency_of_an_ideal_solar_cell_0.5_μm_thick_by_direct_absorption_percent": 26.5}, "structure": {"cell": {"a": 4.065, "c": 29.01}, "sites": [["Lu", "3a", 0, 0, 0], ["Bi", "3a", 0, 0, 0.2016], ["Se", "3a", 0, 0, 0.3805], ["Se", "3a", 0, 0, 0.6066], ["Se", "3a", 0, 0, 0.8146]], "relaxed_in": "r²SCAN+rVV10", "starting_structure": "a guess, made by putting other elements into a structure that a learned potential had relaxed, and scaling its cell"}, "ground_state": {"method": "r²SCAN+rVV10", "program": "dft", "energy_above_hull_meV_per_atom": 37, "magnetic_order": "none"}, "notes_on_the_results": {"notes": ["Spin–orbit coupling takes much of HSE06's gap, so this spectrum, which lacks it, may be far from the real one.", "Every transition is moved up by 0.21 eV, which makes the least direct gap 1.55 eV, as in HSE06. That is also its band gap.", "The transition across r²SCAN+rVV10's least direct gap, at the zone-boundary point k = (0, 0, 1.5), is weak: its Kane energy 2|p|²/m is 0.88 eV, as a mean over polarisations (0.00 across c and 2.6 along c). The first transition at that point whose mean Kane energy is 1 eV or more lies 0.52 eV higher.", "Some polarisation reaches 1 per μm at 1.60 eV, and at 1.75 eV all of them do, a spread of 0.15 eV. By axis, it is first reached at 1.75 eV across c and 1.60 eV along c.", "Up to 9 eV, the mean ε₂, smoothed by 0.1 eV, has peaks of 22 at 4.0 eV and 4.3 at 7.9 eV.", "Light of 589 nm lies above the direct gap, so the index there is the real part of a complex one, which we haven't tested and which can change fast with the wavelength. The mean index rises by 0.4364 from 656 to 486 nm, for an Abbe number of 6.8, which doesn't count, since the crystal absorbs at or near those wavelengths.", "Sunlight (AM1.5G) offers 27.2 mA/cm² above the band gap of 1.55 eV, of which a film 500 nm thick on a mirror, with no reflection at its front, absorbs 23.1. With only the radiative loss of a perfect absorber with that gap, a film's efficiency would be 26.5%.", "Spin–orbit coupling, which is left out, narrows the least direct gap by 0.89 eV, and may move the onsets by as much. The absorption at 589 nm could then be much stronger. A solar cell's efficiency could be far from this one."]}, "run_times": {"this_property": ["HSE06 single point with band energies (5 atoms, 121 k-points, bands at 2 k-points): 29 s on 16 vCPUs (Intel Xeon).", "r²SCAN+rVV10 single point with independent-particle optics (5 atoms, 121 k-points, 75 bands, k·p interpolation between the k-points): 30 s on 4 vCPUs (Intel Xeon).", "r²SCAN+rVV10 single point with independent-particle optics (5 atoms, 121 k-points, 1 k-point for the optics, 14 empty bands): 23 s on 4 vCPUs (Intel Xeon).", "Together these used 11 vCPU-minutes."]}}